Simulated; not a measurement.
{"formula": "BiCuO2", "space_group": "P2_1/m", "property": "surface energy and band edges", "of": {"face": "(1 1 -2)", "termination": "BiO, with CuO at 0.44 Å beneath it as cut"}, "method": {"name": "r²SCAN+rVV10 on a slab, with HSE06 for the band edges that are marked so", "program": "dft", "known_error": "In our tests on ten faces, ionisation energies were on average 0.4 eV off in HSE06 and 0.8 in r²SCAN, and up to 1.1 and 1.7 too low (MgO), and seven faces' affinities 0.3 and 0.4 eV off on average, and up to 0.9 and 1.2; the surface energy is untested."}, "notes": ["Layers, chains or molecules can stay where the learned potential left them, with forces under the limit, so the outer atoms' moves are unsure.", "The cut breaks 7.7 Bi–O (2.25 to 2.47 Å) bonds per nm², besides 3.9 Bi–O (2.71 Å) and 1.9 Cu–Cu (2.66 Å) contacts, for the two new faces together.", "The slab is bare and stoichiometric. A learned potential (PET-OMat) chose its cut and starting positions, from which r²SCAN+rVV10 relaxed it, with its middle held. A reconstruction may have been missed.", "The remaining notes are on the crystal's structure and ground state.", "r²SCAN binds monovalent Cu in oxides too weakly against divalent Cu and the metal, by about 0.1 eV for each Cu atom in our test against measurement. So it makes Cu₂O unstable against CuO and Cu, though the real one is stable.", "r²SCAN+rVV10 puts Cu's and Ag's filled d levels too high, so such a compound's gap is typically 0.8 to 1.5 eV too narrow, and can close."], "caution": "The crystal's structure or ground state is in some doubt; see the notes after the results.", "structure": {"cell": {"a": 6.019, "b": 3.559, "c": 6.624, "beta": 117.71}, "sites": [["Bi", "2e", 0.0864, 0.25, 0.2723], ["Cu", "2e", 0.4667, 0.25, 0.8393], ["O", "2e", 0.1248, 0.25, 0.6964], ["O", "2e", 0.7994, 0.25, 0.9205]], "relaxed_in": "r²SCAN+rVV10", "starting_structure": "a calculated one from the Materials Project", "slab": {"atoms": 64, "thickness_A": 19.3, "surface_cell": {"a": 6.99, "b": 7.46, "gamma": 84.5}}}, "values": {"surface_energy_J_per_m2": 0.59, "ionisation_energy_eV": 4.55, "electron_affinity_eV": 3.57, "ionisation_energy_hse06_eV": 5.12, "electron_affinity_hse06_eV": 3.29, "gap_at_face_eV": 0.98, "tensile_surface_stress_averaged_over_directions_N_per_m": -0.4, "outer_atoms_move_out_from_slab_middle_A": {"Bi": -0.18, "O": -0.1}}, "ground_state": {"method": "r²SCAN+rVV10", "program": "dft", "energy_above_hull_meV_per_atom": 63, "magnetic_order": "none"}, "notes_on_the_results": {"notes": ["The values leave out spin–orbit coupling, which takes the crystal's gap from 0.98 to 0.91 eV, and can move both band edges.", "The remaining notes are on the crystal's structure and ground state.", "Learned potentials relaxed some other structures of this formula and put them higher, and DFT didn't calculate them, so one may still be lower."]}, "run_times": {"this_property": ["The learned potential PET-OMat, first guess at the structure, which DFT may not use (8 atoms): 12 s on 4 vCPUs (AMD EPYC).", "The learned potential PET-OMat, screening and relaxations of candidate slabs, 3 runs (at most 128 atoms): from 38 s (1 face) to 3.3 min (12 faces) on 16 vCPUs (AMD EPYC), summing to 4.9 min.", "r²SCAN+rVV10 relaxation in a fixed cell, 6 runs (cell with vacuum): from 9 s (32 atoms, 15 k-points, 2 steps) to 46 s (64 atoms, 9 k-points, 6 steps) on 16 vCPUs (AMD EPYC), summing to 2.1 min.", "r²SCAN+rVV10 single point, 7 runs (cell with vacuum): from 12 s (24 atoms, 24 k-points) to 25 s (64 atoms, 9 k-points) on 16 vCPUs (AMD EPYC), summing to 1.9 min.", "r²SCAN+rVV10 single point, 5 runs: from 8 s (8 atoms, 120 k-points) to 17 s (24 atoms, 8 k-points, cell with vacuum) on 4 vCPUs (AMD EPYC), summing to 57 s.", "r²SCAN+rVV10 single point with band energies, 3 runs (cell with vacuum): from 27 s (40 atoms, 16 k-points, bands at 20 k-points) to 50 s (64 atoms, 9 k-points, bands at 20 k-points) on 16 vCPUs (AMD EPYC), summing to 1.8 min.", "r²SCAN+rVV10 single point with band energies, 2 runs (8 atoms, bands at 1 k-point): 7 s (60 k-points) and 10 s (128 k-points) on 4 vCPUs (AMD EPYC).", "HSE06 single point with band energies (8 atoms, 128 k-points, bands at 2 k-points): 21 s on 16 vCPUs (AMD EPYC).", "HSE06 single point, 3 runs (cell with vacuum): from 23 s (24 atoms, 4 k-points) to 59 s (40 atoms, 4 k-points) on 16 vCPUs (AMD EPYC), summing to 2.0 min.", "Together these used 3.6 vCPU-hours.", "These runs were for 3 cuts of its faces together."]}}